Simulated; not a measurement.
{"formula": "PbCO3", "space_group": "Pnma", "property": "relaxed structure and ground state", "method": {"name": "PBE0", "program": "dft", "in_general": "The crystal is relaxed with density functional theory in a plane-wave PAW code, using PBE0, a hybrid functional with a quarter of exact exchange, with spin. DFT starts from a learned potential's guess (PET-MAD or PET-OMat) where that lies near the starting structure, and from the starting structure too where the guess goes far. A few collinear magnetic orders are tried wherever a moment survives, and the relaxation keeps the starting symmetry unless such an order lowers it. All this is at 0 K, for perfectly ordered crystals, without zero-point energy, spin–orbit coupling, a Hubbard U or long-range dispersion forces. Here r²SCAN relaxes each crystal first and searches its magnetic orders. PBE0 then relaxes it again on a coarser k-mesh, and its energy is corrected to the usual mesh by the change that r²SCAN shows between the two. In HSE06, where we tested it, that leaves an error of about 2 meV per atom in an insulator, and up to 20 in a metal. Where both functionals give a crystal no moments and a gap of over 0.15 eV, and r²SCAN shows that the coarser mesh displaces its structure, that is corrected in the same way.", "caveats": ["Spin–orbit coupling, which is left out, may narrow this gap. In our tests on 186 insulators with lead, pooled over methods from PBE and r²SCAN to hybrids and G₀W₀, it took 0.3 eV off the gap in the median, and up to 1.4."]}, "values": {"volume_Å3_per_atom": 13.72, "density_g_per_cm3": 6.47, "formation_energy_eV_per_atom": -1.411, "band_gap_eV": 5.62, "least_direct_gap_eV": 5.62, "magnetic_order": "none"}, "structure": {"cell": {"a": 6.222, "b": 5.186, "c": 8.505}, "sites": [["Pb", "4c", 0.2474, 0.25, 0.083], ["C", "4c", 0.0847, 0.25, 0.739], ["O", "4c", 0.0917, 0.25, 0.5883], ["O", "8d", 0.0871, 0.036, 0.8145]], "relaxed_in": "PBE0", "starting_structure": "a measured one from the Crystallography Open Database", "before_relaxation": {"space_group": "Pnma", "cell": {"a": 6.141, "b": 5.179, "c": 8.492}, "sites": [["Pb", "4c", 0.2456, 0.25, 0.083], ["C", "4c", 0.0872, 0.25, 0.7378], ["O", "4c", 0.0965, 0.25, 0.587], ["O", "8d", 0.0889, 0.0356, 0.814]]}}, "measured": ["Measured at an unlisted temperature: a = 6.141 Å, b = 5.179 Å and c = 8.492 Å (Chevrier et al., Zeitschrift für Kristallographie, 1992; COD 9008411). The relaxed volume is 1.6% larger. In the measured cell, the relaxed fractional coordinates put every atom within 0.04 Å of its measured place."], "notes_on_the_results": {"notes": ["Relaxed PbCO₃: space group Pnma, 20 atoms in the primitive cell, 13.72 Å³ per atom, 6.47 g/cm³", "Neighbours: Pb has 9 O at 2.59 to 2.78 Å. C has 3 O at 1.28 Å. O1 has 1 C at 1.28 Å and 3 Pb (1 at 2.59 and 2 at 2.78 Å). O2 has 1 C at 1.28 Å and 3 Pb (1 at 2.67, 1 at 2.70 and 1 at 2.73 Å). The shortest Pb–C distance is 3.09 Å.", "Formation energy: −1.411 eV per atom, from fcc Pb (space group Fm-3m), graphite (space group P6_3/mmc) and O₂ molecules.", "Magnetism: no moments.", "r²SCAN had relaxed the crystal to 13.49 Å³ per atom.", "Band gap (PBE0): 5.62 eV, direct, at Γ. Spin–orbit coupling, which is left out, may narrow this gap. In our tests on 186 insulators with lead, pooled over methods from PBE and r²SCAN to hybrids and G₀W₀, it took 0.3 eV off the gap in the median, and up to 1.4. On this structure r²SCAN's gap is 3.96 eV, and direct."]}, "run_times": {"this_calculation": ["r²SCAN single point, 3 runs (20 atoms): from 9 s (18 k-points) to 24 s (144 k-points) on 4 vCPUs (Intel Xeon), summing to 46 s.", "r²SCAN relaxation (20 atoms, 36 k-points, 9 steps): 25 s on 4 vCPUs (Intel Xeon).", "r²SCAN relaxation (20 atoms, 144 k-points, 2 steps): 11 s on 16 vCPUs (Intel Xeon).", "PBE0 relaxation (20 atoms, 18 k-points, 9 steps): 53 s on 16 vCPUs (AMD EPYC).", "r²SCAN single point with band energies (20 atoms, 36 k-points, bands at 72 k-points): 11 s on 16 vCPUs (Intel Xeon).", "r²SCAN single point with band energies (20 atoms, 36 k-points, bands at 4 k-points): 11 s on 4 vCPUs (Intel Xeon).", "PBE0 single point (20 atoms, 24 k-points): 10 s on 16 vCPUs (AMD EPYC).", "Together these used 28 vCPU-minutes."]}}